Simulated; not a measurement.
{"formula": "Ag6Au", "space_group": "R-3m", "property": "plasma frequency and Fermi velocity", "method": {"name": "r²SCAN", "program": "The DFT code and BoltzTraP2 26.3.1", "known_error": "In our tests on 28 metals, its plasma frequencies missed the measured ones by 13% in the median and were mostly too high, most of all in the magnets Fe and FeSn, at 1.7 and 2.6 times the measured."}, "notes": ["BoltzTraP2 interpolated the bands from 1175 irreducible k-points. The sums over the Fermi surface are at 300 K, without spin–orbit coupling. The plasma frequency is Drude's, unscreened. All electrons are taken to have one mean free path λ, which isn't calculated. Correlations that make electrons heavier are left out."], "values": {"plasma_frequency_eV": 8.12, "rms_fermi_velocity_1e5_m_per_s": 12.8, "resistivity_times_mean_free_path_1e-16_ohm_m2": 9.91, "lowest_plasma_frequency_eV": 7.95, "highest_plasma_frequency_eV": 8.21, "resistivity_times_mean_free_path_along_best_axis_1e-16_ohm_m2": 9.69, "resistivity_times_mean_free_path_along_worst_axis_1e-16_ohm_m2": 10.4}, "structure": {"cell": {"a": 4.615, "c": 19.851}, "sites": [["Ag", "6c", 0, 0, 0.1426], ["Ag", "6c", 0, 0, 0.2854], ["Ag", "6c", 0, 0, 0.4289], ["Au", "3a", 0, 0, 0]], "relaxed_in": "r²SCAN", "starting_structure": "a calculated one from the Alexandria database"}, "ground_state": {"method": "r²SCAN", "program": "dft", "energy_above_hull_meV_per_atom": 34, "magnetic_order": "none"}, "notes_on_the_results": {"notes": ["The plasma frequency is 8.21 eV in the ab plane and 7.95 along c, with a root mean square of 8.12. On their own k-mesh, these sums have 0.27 states per eV and atom at the Fermi level.", "The resistivity times λ is 9.69 × 10⁻¹⁶ Ω m² in the ab plane and 10.4 along c, with a harmonic mean of 9.91."]}, "run_times": {"this_property": ["r²SCAN single point with band energies, 2 runs (7 atoms, 392 k-points): 17 s (bands at 80 k-points) and 23 s (bands at 168 k-points) on 4 vCPUs (AMD EPYC).", "r²SCAN single point with band energies, 6 runs (7 atoms, 392 k-points): from 9 s (bands at 512 k-points) to 22 s (bands at 587 k-points) on 16 vCPUs, summing to 79 s.", "BoltzTraP2, band interpolation and Boltzmann transport, 4 runs (7 atoms): from 11 s (4 bands, 80 irreducible k-points) to 13 s (5 bands, 1,175 irreducible k-points) on 4 vCPUs (AMD EPYC), summing to 48 s.", "Together these used 27 vCPU-minutes."]}}